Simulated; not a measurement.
{"formula": "Ni3Rh4Ge", "space_group": "I4/mmm", "property": "magnetic ground state among collinear orders", "method": {"name": "r²SCAN", "program": "dft", "known_error": "On metals of V to Ni other than oxides and halides in our tests, it told rightly whether a magnet has a net moment or is an antiferromagnet in 82 of 96, made strong magnets' net moments 14% too large on average, and gave moments to 13 of 22 that have no magnetic order. Its competing phases and elements may have used any of our builds. Put on one zero, their energies agreed within 0.13 meV per atom in nine of ten, but about one magnetic run in fifty ended in another state."}, "notes": ["The moments are spins alone, and a site's is that within a sphere whose radius is about 0.4 of its atom's shortest bond.", "A label such as Ni1 counts that element's sites, in the structure's order.", "Moments that are too large can reverse the polarisation's sign, as they do in iron.", "In our tests r²SCAN made most magnetic metals' net moments too large, a few by over half. A weak moment can be several times too large, and even a large one may not be real."], "caution": "Some of these results are doubtful; see the notes after them.", "values": {"magnetic_order": "ferromagnetic", "kind_of_order_is_decided_in_this_method": true, "net_moment_μB_per_formula_unit": 5.47, "magnetisation_T": 0.62, "site_moments_μB": {"Ni1": 0.91, "Ni2": 1.07, "Rh": 0.69, "Ge": -0.04}, "spin_polarisation_at_fermi_level_percent": -71, "list_of_orders": [{"order": "parallel spins", "energy_meV_per_magnetic_atom": 0}, {"order": "spins opposed in none of the Ni2–Rh pairs at 2.53 Å and all of the Ni1–Rh pairs at 2.54 Å (0.4 μB on Rh)", "energy_meV_per_magnetic_atom": 17.6}, {"order": "parallel spins (0.2 to 1.1 μB on Ni and 0.5 μB on Rh)", "energy_meV_per_magnetic_atom": 20}]}, "structure": {"cell": {"a": 4.161, "c": 11.8}, "sites": [["Ni", "2a", 0, 0, 0], ["Ni", "4e", 0, 0, 0.2479], ["Rh", "8g", 0, 0.5, 0.1231], ["Ge", "2b", 0, 0, 0.5]], "relaxed_in": "r²SCAN", "starting_structure": "a calculated one from the Alexandria database"}, "ground_state": {"method": "r²SCAN", "program": "dft", "energy_above_hull_meV_per_atom": 50}, "notes_on_the_results": {"notes": ["By their coarse meshes of k-points, the list's energies can be several meV off.", "The polarisation is averaged over about 0.1 eV, and is negative since it favours the minority spin.", "The crystal's relaxation moved far from the starting structure.", "This is the lowest state found from 51 collinear starts. The list's distances and energies, per Ni or Rh atom, are from rougher runs with fewer k-points, on one structure close to the final one. With the two compared states relaxed and with the full k-points, the best other state lies 16.7 meV per Ni or Rh atom higher. The list leaves out further states, from +37 up."]}}